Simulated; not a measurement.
{"material": "amorphous Sb₄₅Ge₁₉S₃₆", "nominal_atomic_percent": {"Ge": 19.0, "S": 36.0, "Sb": 45.0}, "how_its_cells_were_made": "A learned potential (a NEP) cooled 6 melts of about 100 atoms (starting temperature 1200 K) at 0.7 K/ps, under 0.3 GPa, and another, PET-MAD, annealed them. VASP, in r²SCAN+rVV10 without spin, then relaxed each glass's atoms and volume at 0 K. The melts were cooled under a load, which was chosen to bring six trial glasses near their measured densities. So fast a quench leaves more disorder than a real glass has, and the composition may really crystallise or unmix.", "cell": "Number 6 of 6. One cell's values scatter about the glass's.", "atoms_in_the_cell": {"Ge": 19, "S": 37, "Sb": 46}, "structure": {"method": "A learned potential's quench, last relaxed in r²SCAN+rVV10 by our DFT code.", "cubic_cell_side_angstrom": 14.362, "positions_angstrom": {"Ge": [[3.25, 11.97, 8.5], [10.95, 11.48, 7.84], [1.84, 3.43, 0.85], [10.36, 5.47, 0.39], [1.42, 13.01, 2.57], [3.04, 10.45, 11.3], [10.47, 1.1, 7.51], [7.63, 4.59, 2.83], [14.23, 6.27, 6.53], [5.08, 3.81, 5.77], [13.33, 0.75, 9.73], [10.67, 13.49, 13.22], [4.44, 12.71, 3.96], [10.93, 8.31, 12.62], [9.02, 11.0, 11.38], [12.03, 3.99, 8.42], [7.78, 10.0, 8.11], [3.26, 10.46, 3.59], [7.16, 13.61, 12.67]], "S": [[3.91, 2.71, 0.54], [12.27, 0.68, 13.06], [10.6, 9.07, 0.31], [0.19, 8.45, 0.41], [7.57, 11.45, 13.01], [11.29, 14.26, 9.23], [0.44, 2.75, 13.62], [6.42, 11.09, 6.58], [9.92, 3.27, 0.08], [6.5, 12.29, 3.08], [1.54, 11.67, 10.2], [5.64, 14.14, 14.19], [12.8, 8.96, 11.58], [4.53, 8.9, 2.63], [9.17, 8.78, 11.27], [10.91, 6.08, 12.6], [7.76, 5.98, 6.27], [8.99, 0.49, 12.7], [14.15, 13.65, 1.23], [7.54, 5.41, 12.16], [5.8, 8.32, 13.27], [12.94, 2.96, 10.23], [0.97, 12.99, 4.76], [8.2, 11.79, 9.47], [11.07, 11.9, 11.7], [1.65, 10.86, 2.01], [4.76, 10.83, 9.96], [13.28, 11.21, 7.24], [3.41, 13.97, 2.34], [9.95, 3.15, 8.27], [6.01, 14.22, 10.84], [3.45, 10.97, 13.43], [2.42, 8.33, 11.6], [1.95, 5.67, 0.76], [10.55, 12.66, 0.91], [9.6, 9.52, 6.98], [0.9, 2.6, 2.71]], "Sb": [[4.06, 13.74, 12.3], [12.8, 5.1, 1.39], [10.89, 2.2, 3.34], [13.34, 3.7, 6.08], [4.73, 0.04, 6.08], [1.71, 2.89, 7.67], [3.39, 5.67, 6.86], [8.18, 14.22, 7.13], [4.11, 3.85, 12.66], [3.89, 5.71, 9.7], [5.82, 3.68, 9.08], [8.4, 6.81, 1.58], [2.3, 1.62, 11.64], [1.54, 9.28, 5.23], [7.1, 1.59, 5.09], [14.36, 6.25, 13.64], [6.32, 8.05, 9.33], [7.95, 5.74, 8.71], [5.08, 5.21, 3.42], [8.93, 3.99, 5.1], [12.09, 0.71, 5.43], [11.74, 6.49, 9.2], [10.05, 12.76, 5.52], [6.21, 6.05, 14.09], [3.03, 2.1, 5.13], [0.63, 0.27, 7.74], [3.43, 8.51, 13.9], [11.92, 7.6, 6.54], [11.42, 5.47, 4.76], [7.84, 10.84, 4.58], [7.68, 2.68, 0.97], [13.34, 1.76, 1.27], [4.85, 8.06, 6.84], [14.05, 10.34, 13.14], [6.16, 7.78, 4.24], [6.73, 3.06, 11.8], [1.32, 4.49, 10.31], [3.24, 0.81, 8.96], [1.26, 6.61, 4.26], [13.68, 11.12, 4.88], [14.17, 13.86, 11.92], [13.04, 7.32, 3.1], [0.27, 6.84, 9.12], [8.6, 0.56, 2.8], [2.54, 9.37, 7.87], [12.2, 10.81, 1.01]]}}, "density": {"method": "The volume that VASP's r²SCAN+rVV10 gave after the learned potential's quench.", "known_error": "It was about 4% under the measured density in 32 chalcogenide glasses and films.", "g_per_cm3": 4.58}, "thermal_conductivity": {"method": "Calculated by the harmonic theory of Allen and Feldman, in r²SCAN+rVV10 without spin, by our plane-wave PAW DFT code. That relaxed the cell's atoms again at its volume, to 0.003 eV/Å, and found its force constants by perturbation theory, at 300 eV and Γ. They were interpolated to 4×4×4 wavevectors. The long-ranged forces of the Born charges are left out in this cell, where the filled and empty levels at that k-point, which may be a defect's, lie within 0.5 eV, and the levels there are smeared by 0.05 eV. A mode's diffusivity sums its couplings to the others by the heat flux, and we gave that sum's delta function a Gaussian's standard deviation of 0.44 meV, which is four spacings of the lower half of the modes. The modes have Bose–Einstein statistics, and the structure is frozen at every temperature. Anharmonicity, the long free paths of sound waves, any electrons' heat and a film's interfaces are left out.", "known_error": "It usually reads low, and it failed its check on changes. For about 35 chalcogenide glasses and films at room temperature, it gave a median of about 0.75 of the measured value, and 0.6 to 1.15 for eight in ten. Most bulk selenides read about 0.7, as did Ge₂Sb₂Te₅, the best-measured film, while one laboratory's films and two Te-rich glasses mostly read high. It followed the changes among bulk Ge–Ga–Se glasses, but among like tellurides it did worse than assuming none. Other temperatures are unchecked, and many such glasses soften or crystallise below 600 K.", "at_300_k_w_per_m_k": 0.152, "along_x_y_and_z_at_300_k_w_per_m_k": [0.166, 0.162, 0.127], "by_temperature_w_per_m_k": {"100 K": 0.137, "150 K": 0.145, "200 K": 0.149, "250 K": 0.151, "300 K": 0.152, "400 K": 0.153, "500 K": 0.153, "600 K": 0.154}}, "run_times": ["r²SCAN+rVV10 relaxation, perturbation theory and Allen–Feldman sums in our DFT code (102 atoms): 677 s on 16 vCPUs (AMD EPYC)."]}